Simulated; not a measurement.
{"material": "amorphous Sc₀.₅Si₀.₅O₁.₂₇N₀.₃₂ on GaN", "family": "amorphous insulators on GaN and silicon carbide", "design": {"channel": "GaN", "host": "Sc", "guest": "Si", "share": 0.5, "nitrogen": 0.2}, "what": "one cell of amorphous Sc₀.₅Si₀.₅O₁.₂₇N₀.₃₂", "formula": "Sc22N14O56Si22", "method": "Quenched from the melt with the learned potential PET-MAD, which also gave the vibrations, and relaxed with its cell in r²SCAN (our DFT code). The gap with vibrations is from one snapshot, so its difference from the gap at rest is noisy. A gap is at Γ. It passes over one filled level for every 20 anions, and up to as many empty ones that are spread over fewer than ten atoms. The optical permittivity is from r²SCAN in VASP.", "check_against_measurements": {"summary": "Barriers for holes were compared with 18 photoemission values from three groups, mostly of simple oxides on GaN. A change of insulator within one group's values was 0.63 eV off, against 1.03 eV for predicting no change, but among the metal oxides alone it was hardly better than predicting no change. Barriers for electrons failed the same check (1.6 eV off, no better than no change), and oxynitrides, the interface's own dipole and the other properties are unchecked.", "properties": {"barrier for holes": {"bar": "missed, with an error in a change of 0.63 eV, where 0.5 was allowed and predicting no change gives 1.03", "least_change_taken_as_resolved": "0.65 eV"}}, "failed": {"barrier for electrons": "an error in a change of 1.63 eV, against a bar of 0.50 and 1.60 for predicting no change"}}, "known_limit": "Against 12 measured cases on GaN and SiC, ten of this method's conduction edges were within about 0.8 eV, as often high as low. MgO's was about 3 eV too low, and that of an oxide of Al and Ti 1.5 eV too high. So a change in the barrier for electrons between insulators was no better than predicting none.", "caveats": ["By our own rule, a cell is partly crystallised if its cations' strongest Bragg peak is over half a perfect crystal's. Glassy ones have 0.15 to 0.4 of it, and some lie between.", "The hybrid's gaps of these glasses can miss those of real films by about 2 eV either way. Silica's is 9.9 eV against a measured 8.9 (Afanas'ev and Stesmans, 2000), and MgO's barriers on GaN are 2.3 eV for holes and 0.1 for electrons, against a measured 1.2 and 2.8 (Supardan and colleagues, 2019)."], "quench_ps": 13.8, "partly_crystallised": false, "density_g_cm3": 2.925, "optical_permittivity_zz": 3.317, "gap_ev": {"r2scan": 3.681, "hse06": 4.759, "dielectric_dependent_pbe0": 5.981, "dielectric_dependent_pbe0_with_vibrations": 5.88}, "cations": {"Sc": {"anions_around": 5.727, "median_bond_angstrom": 2.132}, "Si": {"anions_around": 3.955, "median_bond_angstrom": 1.659}}, "largest_force_left_ev_angstrom": 0.046, "structure_from_learned_potential": {"lattice_angstrom": [[11.522, 0.0, 0.0], [0.0, 11.522, 0.0], [0.0, 0.0, 11.522]], "sites_fractional": [["Si", 0.5078, 0.3344, 0.6743], ["Sc", 0.3971, 0.8457, 0.8011], ["Sc", 0.0278, 0.3384, 0.1995], ["Sc", 0.905, 0.8259, 0.0708], ["Si", 0.6701, 0.7817, 0.6712], ["O", 0.1711, 0.4269, 0.5566], ["O", 0.7103, 0.5824, 0.2206], ["N", 0.4336, 0.9716, 0.5873], ["Si", 0.11, 0.8697, 0.897], ["O", 0.0973, 0.9243, 0.5837], ["O", 0.0307, 0.7254, 0.4957], ["O", 0.3878, 0.4028, 0.7004], ["Sc", 0.5298, 0.6575, 0.2552], ["O", 0.0229, 0.1561, 0.227], ["O", 0.7318, 0.1121, 0.1886], ["O", 0.1485, 0.9911, 0.9583], ["O", 0.4869, 0.7946, 0.45], ["O", 0.4802, 0.1968, 0.674], ["O", 0.5356, 0.383, 0.541], ["Sc", 0.1551, 0.6163, 0.5577], ["O", 0.0501, 0.6639, 0.7128], ["Si", 0.164, 0.6587, 0.7964], ["Sc", 0.9908, 0.6416, 0.3481], ["Sc", 0.2145, 0.3924, 0.7252], ["O", 0.0524, 0.7775, 0.9901], ["O", 0.4504, 0.5749, 0.8791], ["Si", 0.2409, 0.3294, 0.0161], ["N", 0.2133, 0.7928, 0.8257], ["O", 0.1305, 0.7534, 0.2794], ["Sc", 0.4543, 0.3606, 0.2089], ["O", 0.7652, 0.913, 0.0886], ["Si", 0.7731, 0.6911, 0.2835], ["Si", 0.0392, 0.455, 0.9209], ["O", 0.7949, 0.7314, 0.9394], ["O", 0.8075, 0.7781, 0.6975], ["N", 0.1676, 0.5598, 0.3792], ["N", 0.6652, 0.8916, 0.5629], ["Si", 0.7115, 0.2507, 0.2112], ["O", 0.8326, 0.3321, 0.6751], ["Si", 0.2306, 0.6493, 0.2791], ["O", 0.7891, 0.5376, 0.7815], ["Sc", 0.7994, 0.4734, 0.1241], ["O", 0.5929, 0.8322, 0.7858], ["Sc", 0.6925, 0.8857, 0.9214], ["Si", 0.8038, 0.5927, 0.9108], ["N", 0.1073, 0.3994, 0.0411], ["O", 0.4169, 0.5804, 0.5209], ["O", 0.6756, 0.1245, 0.5545], ["N", 0.3841, 0.0265, 0.8164], ["Si", 0.9225, 0.2907, 0.7817], ["Sc", 0.1501, 0.8752, 0.4127], ["O", 0.4987, 0.5858, 0.1059], ["O", 0.2455, 0.5741, 0.7163], ["O", 0.9707, 0.5125, 0.2132], ["O", 0.6712, 0.7882, 0.2776], ["O", 0.8185, 0.3262, 0.8782], ["Sc", 0.6366, 0.9449, 0.1953], ["Si", 0.5338, 0.9246, 0.4929], ["O", 0.5592, 0.9525, 0.0207], ["O", 0.3641, 0.6772, 0.2971], ["O", 0.6156, 0.6565, 0.6441], ["O", 0.1407, 0.5705, 0.9086], ["O", 0.2225, 0.607, 0.1423], ["N", 0.0394, 0.3789, 0.7973], ["O", 0.26, 0.7537, 0.4991], ["Si", 0.0142, 0.0304, 0.545], ["O", 0.6998, 0.5238, 0.9834], ["O", 0.8932, 0.7253, 0.2084], ["Sc", 0.0579, 0.6055, 0.086], ["Si", 0.6542, 0.1207, 0.4119], ["Sc", 0.1469, 0.0413, 0.1438], ["N", 0.3673, 0.4008, 0.0515], ["O", 0.9958, 0.9495, 0.1527], ["N", 0.9247, 0.535, 0.9775], ["O", 0.8285, 0.6546, 0.4044], ["O", 0.4286, 0.2029, 0.2437], ["O", 0.4665, 0.877, 0.1992], ["Sc", 0.9658, 0.7988, 0.6447], ["Si", 0.4348, 0.0666, 0.6898], ["Sc", 0.2788, 0.1074, 0.9299], ["Si", 0.2007, 0.42, 0.4155], ["O", 0.9991, 0.9985, 0.4047], ["N", 0.5526, 0.0194, 0.3749], ["O", 0.6649, 0.2451, 0.3482], ["Si", 0.7479, 0.4002, 0.7715], ["N", 0.1338, 0.3244, 0.3346], ["O", 0.2164, 0.1994, 0.0766], ["O", 0.34, 0.0102, 0.0816], ["O", 0.3936, 0.7968, 0.984], ["O", 0.254, 0.2814, 0.8772], ["O", 0.6251, 0.336, 0.1364], ["Sc", 0.898, 0.0428, 0.2542], ["Sc", 0.3568, 0.6124, 0.0238], ["Sc", 0.1246, 0.1574, 0.3785], ["Si", 0.7578, 0.0053, 0.55], ["N", 0.2216, 0.0163, 0.3136], ["O", 0.9995, 0.9163, 0.8081], ["O", 0.9572, 0.1528, 0.7896], ["O", 0.4055, 0.7347, 0.6676], ["N", 0.887, 0.0032, 0.6233], ["N", 0.601, 0.3916, 0.7732], ["O", 0.3437, 0.3939, 0.4052], ["Sc", 0.5385, 0.4527, 0.9635], ["Sc", 0.479, 0.5735, 0.71], ["O", 0.0711, 0.1562, 0.5459], ["O", 0.7883, 0.0032, 0.8458], ["Sc", 0.3909, 0.044, 0.2699], ["Si", 0.9044, 0.0225, 0.7757], ["Si", 0.4593, 0.4617, 0.4518], ["Si", 0.4332, 0.9044, 0.064], ["O", 0.7793, 0.0359, 0.4045], ["Si", 0.3935, 0.724, 0.5278], ["O", 0.8373, 0.3164, 0.1982], ["O", 0.5242, 0.492, 0.3329]]}, "structure_after_r2scan": {"lattice_angstrom": [[11.628, -0.032, 0.085], [-0.032, 11.35, 0.333], [0.085, 0.333, 11.619]], "sites_fractional": [["Si", 0.515, 0.3352, 0.6822], ["Sc", 0.3949, 0.8375, 0.8051], ["Sc", 0.0295, 0.3426, 0.2048], ["Sc", 0.902, 0.8384, 0.0656], ["Si", 0.6681, 0.7818, 0.6721], ["O", 0.1687, 0.4189, 0.5643], ["O", 0.7072, 0.5835, 0.2226], ["N", 0.4374, 0.9826, 0.5853], ["Si", 0.1097, 0.8741, 0.8914], ["O", 0.09, 0.9156, 0.5825], ["O", 0.0253, 0.7207, 0.494], ["O", 0.3932, 0.3988, 0.7082], ["Sc", 0.5264, 0.6594, 0.2507], ["O", 0.0315, 0.1599, 0.2277], ["O", 0.7312, 0.1127, 0.1821], ["O", 0.1495, 0.9917, 0.9546], ["O", 0.4791, 0.8019, 0.4534], ["O", 0.4975, 0.1942, 0.6916], ["O", 0.537, 0.3825, 0.5461], ["Sc", 0.148, 0.6099, 0.5609], ["O", 0.0491, 0.6645, 0.7168], ["Si", 0.1636, 0.6601, 0.7956], ["Sc", 0.9893, 0.6398, 0.3465], ["Sc", 0.2185, 0.3896, 0.7321], ["O", 0.0514, 0.782, 0.992], ["O", 0.4547, 0.5737, 0.8836], ["Si", 0.2415, 0.3232, 0.0211], ["N", 0.2104, 0.7955, 0.8226], ["O", 0.1289, 0.7554, 0.2768], ["Sc", 0.452, 0.3653, 0.2117], ["O", 0.7573, 0.9128, 0.0763], ["Si", 0.7714, 0.6908, 0.2819], ["Si", 0.0421, 0.4535, 0.9272], ["O", 0.8026, 0.7368, 0.9375], ["O", 0.8035, 0.78, 0.6999], ["N", 0.1642, 0.559, 0.385], ["N", 0.6633, 0.8942, 0.5616], ["Si", 0.7077, 0.2524, 0.198], ["O", 0.8404, 0.35, 0.6749], ["Si", 0.2276, 0.649, 0.2788], ["O", 0.7941, 0.5462, 0.7848], ["Sc", 0.8091, 0.4863, 0.1295], ["O", 0.5905, 0.8267, 0.7856], ["Sc", 0.6889, 0.8844, 0.9151], ["Si", 0.8112, 0.5977, 0.9106], ["N", 0.1086, 0.3899, 0.0447], ["O", 0.4174, 0.5804, 0.5257], ["O", 0.6723, 0.1294, 0.543], ["N", 0.3811, 0.0186, 0.8157], ["Si", 0.925, 0.2981, 0.7819], ["Sc", 0.1452, 0.8677, 0.4142], ["O", 0.4976, 0.5717, 0.1116], ["O", 0.241, 0.5722, 0.7181], ["O", 0.9719, 0.5156, 0.2133], ["O", 0.6721, 0.7898, 0.2786], ["O", 0.819, 0.3252, 0.8763], ["Sc", 0.6365, 0.9451, 0.1869], ["Si", 0.5326, 0.9291, 0.4924], ["O", 0.5552, 0.9505, 0.0123], ["O", 0.3603, 0.6744, 0.2949], ["O", 0.6162, 0.6557, 0.6445], ["O", 0.1435, 0.5722, 0.9138], ["O", 0.2177, 0.6056, 0.1458], ["N", 0.0426, 0.3825, 0.8047], ["O", 0.2563, 0.7492, 0.5035], ["Si", 0.0137, 0.0285, 0.5406], ["O", 0.7068, 0.5294, 0.9881], ["O", 0.8893, 0.7254, 0.201], ["Sc", 0.0592, 0.6159, 0.0815], ["Si", 0.6522, 0.1226, 0.4023], ["Sc", 0.1454, 0.0344, 0.1442], ["N", 0.3617, 0.4002, 0.0566], ["O", 0.986, 0.9573, 0.1535], ["N", 0.9294, 0.5358, 0.9789], ["O", 0.8287, 0.6512, 0.401], ["O", 0.4165, 0.2046, 0.2479], ["O", 0.4728, 0.8637, 0.1962], ["Sc", 0.9596, 0.7933, 0.6407], ["Si", 0.4403, 0.0658, 0.6923], ["Sc", 0.2853, 0.103, 0.9315], ["Si", 0.1998, 0.4168, 0.4238], ["O", 0.999, 0.9985, 0.4032], ["N", 0.5541, 0.0199, 0.3671], ["O", 0.6599, 0.2495, 0.3332], ["Si", 0.7526, 0.4084, 0.7713], ["N", 0.1398, 0.327, 0.3355], ["O", 0.2235, 0.1878, 0.0797], ["O", 0.3415, 0.0007, 0.0822], ["O", 0.3911, 0.7881, 0.9886], ["O", 0.2574, 0.2815, 0.8834], ["O", 0.6165, 0.3339, 0.1237], ["Sc", 0.8997, 0.054, 0.2568], ["Sc", 0.3541, 0.594, 0.0281], ["Sc", 0.1363, 0.154, 0.3736], ["Si", 0.7562, 0.0104, 0.5467], ["N", 0.2226, 0.0066, 0.3105], ["O", 0.9982, 0.9216, 0.807], ["O", 0.9564, 0.1577, 0.7804], ["O", 0.4036, 0.7329, 0.6705], ["N", 0.8849, 0.0091, 0.6181], ["N", 0.6068, 0.399, 0.7738], ["O", 0.3415, 0.392, 0.4209], ["Sc", 0.5507, 0.4543, 0.9724], ["Sc", 0.4824, 0.5709, 0.7154], ["O", 0.0813, 0.1503, 0.5385], ["O", 0.7849, 0.0058, 0.8354], ["Sc", 0.3906, 0.039, 0.2641], ["Si", 0.9028, 0.0265, 0.768], ["Si", 0.4568, 0.4619, 0.4586], ["Si", 0.4341, 0.8949, 0.0628], ["O", 0.7801, 0.0428, 0.4011], ["Si", 0.3894, 0.7238, 0.5331], ["O", 0.834, 0.3182, 0.1893], ["O", 0.5194, 0.4926, 0.337]]}, "run_times": ["r²SCAN and HSE06 on the channel's crystal in our DFT code (4 atoms): 11 s on 16 vCPUs (Intel Xeon).", "melt, quench and vibrations of the glass with PET-MAD, 6 runs (114 atoms): 1,713 to 3,330 s each on 4 vCPUs (AMD EPYC, Intel Xeon).", "r²SCAN relaxation of the glass in our DFT code, 6 runs (114 atoms): 130 to 407 s each on 16 vCPUs (AMD EPYC).", "levels of the glass in our DFT code, once with HSE06 and twice with dielectric-dependent PBE0, 6 runs (114 atoms): 219 to 658 s each on 16 vCPUs (AMD EPYC, Intel Xeon).", "melt and quench of the insulator on the channel with PET-MAD, 10 runs (295 atoms): 896 to 2,031 s each on 16 vCPUs (AMD EPYC, Intel Xeon).", "r²SCAN relaxation of the stack in our DFT code, 10 runs (385 atoms): 502 to 906 s each on 16 vCPUs (Intel Xeon)."]}